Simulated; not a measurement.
{"material": "Be on GaSb(001)", "family": "semiconductors under one contact", "design": {"semiconductor": "GaSb", "face": "(001)", "contact": "Be"}, "name": "Be on GaSb(001)", "semiconductor": "GaSb", "semiconductor_face": "(001)", "contact": "Be", "contact_structure": "hcp", "contact_space_group": "P6_3/mmc", "spin": "none, so any magnetic order is left out", "terminating_element": null, "segregated_element": null, "method": "Periodic cells of alternating semiconductor and contact, each with two interfaces and its own orientation of the contact, which takes the strain. The learned potential PET-MAD chose each cell's endings and arrangement. Our DFT code then relaxed all but the semiconductor's middle in r²SCAN (PAW, 480 eV). A barrier joins r²SCAN's Fermi level to the bulk's HSE06 band edges through the electrostatic potential in that middle, with spin–orbit coupling in the valence edge. It and the interface energy are means of the cell's two interfaces. The interface energy is against the bulk semiconductor and the strained contact, whose strain energy is the learned potential's, at the chemical potentials given, which are in the middle of any range that is left free, and against the pure element for any added atoms. That with no reservoir has each cell at the potentials that favour it least, of those that the two crystals allow. A relaxation has settled once its forces are under 0.12 eV/Å and the next step promises under 0.03 eV, or once they are under 0.35 eV/Å and two steps have gained under 0.03 eV.", "check_against_measurements": {"summary": "The calculated electron barriers were compared with 84 published values, for cleanly laid metals and a few silicides on 16 semiconductors, and their difference between two semiconductors under one contact was 0.42 eV off (root mean square), or 0.38 eV without two partly finished cases. Diamond, SiC, GaN and ZnO were then set aside, as their barriers had been 0.6 to 1.2 eV off in separate checks of changing the contact, and on the other eleven it was 0.30 eV off, against 0.58 eV for predicting none, with barriers that were 0.16 eV too low on average, and nearly 0.4 eV on ZnS, ZnTe and CdTe. The difference between two contacts on one III–V crystal was worse than predicting none, and so was that between two nitrides or other such compounds on Si or Ge. On Ge, counting a later comparison, six of the seven contacts that were calculated under 0.35 eV measure 0.49 to 0.60. The ordered alloys, InAs, GaSb, AlSb, AlP, BP, BAs, BeTe, CdSe, the polar faces of CdS, compound contacts on any of these but Si and Ge, hole barriers, interface energies and the effect of changing the face are unchecked.", "properties": {"electron barrier": {"bar": "missed, with an error in a change of 0.42 eV, against a bar of 0.40 and 1.50 for predicting no change, once two partly finished cases are counted", "least_change_taken_as_resolved": "0.45 eV"}}, "failed": {"a barrier's change between two contacts on one III–V crystal": "an error in a change of 0.22 eV, against a bar of 0.40 and 0.17 for predicting no change", "a barrier's change between two nitrides or other such compounds on Si or Ge": "an error in a change of 0.36 eV, against a bar of 0.40 and 0.26 for predicting no change"}}, "notes": ["every interface is clean and at 0 K; the search lets the outer 3 to 4 Å of each crystal mix, which for a reactive metal can take up most or all of the contact, as that may be only 11 Å thick", "the search is short and can miss the lowest arrangement, and the barriers have no image lowering or band bending", "the k-mesh is shifted to leave out the zone's centre, so states at a band's very edge aren't sampled; a negative barrier means that the Fermi level lies in the band, and its size is rough", "VASP supplied the band edges' small steps from the k-mesh to the true extrema, and the spin–orbit shift"], "electron_barrier_eV": 0.33, "hole_barrier_eV": 0.21, "hse06_band_gap_eV": 0.54, "interface_energy_J_per_m2": 1.54, "interface_energy_with_no_reservoir_J_per_m2": 1.62, "values_are": "means over the cells", "cells_without_a_result": 0, "barrier_standard_error_eV": 0.08, "barrier_standard_error_is": "from the 0.14 eV by which such a contact's cells usually scatter", "chemical_potentials_against_the_elements_eV": {"Ga": -0.23, "Sb": -0.23, "Be": 0.0}, "cells": [{"contact_face": "(0001)", "contact_strains_percent": [2.4, -1.5], "area_angstrom2": 94.0, "formula": "Be168Ga40Sb35", "electron_barrier_eV": 0.41, "hole_barrier_eV": 0.12, "interface_energy_J_per_m2": 1.45, "rough_electron_barriers_at_the_semiconductors_upper_and_lower_faces_from_the_field_in_its_middle_eV": [0.33, 0.5], "k_mesh": [4, 2, 1], "largest_force_eV_per_angstrom": 0.03, "relaxation_settled": true, "thickest_mixed_layer_angstrom": 0.0, "contact_atoms": 168, "contact_atoms_over_3.6_angstrom_from_the_semiconductors": 126, "structure_from_the_learned_potential": {"lattice_angstrom": [[4.336, 4.336, 0.0], [-13.008, 8.672, 0.0], [2.229, -2.887, 38.142]], "species": ["Be", "Be", "Be", "Be", "Be", "Be", "Be", "Be", "Be", "Be", "Be", "Be", "Be", "Be", "Be", "Be", "Be", "Be", "Be", "Be", "Be", "Be", "Be", "Be", "Be", "Be", "Be", "Be", "Be", "Be", "Be", "Be", "Be", "Be", "Be", "Be", "Be", "Be", "Be", "Be", "Be", "Be", "Ga", "Ga", "Ga", "Ga", "Ga", "Sb", "Sb", "Sb", "Sb", "Sb", "Ga", "Ga", "Ga", "Ga", "Ga", "Sb", "Sb", "Sb", "Sb", "Sb", "Ga", "Ga", "Ga", "Ga", "Ga", "Sb", "Sb", "Sb", "Sb", "Sb", "Ga", "Ga", "Ga", "Ga", "Ga", "Sb", "Sb", "Sb", "Sb", "Sb", "Ga", "Ga", "Ga", "Ga", "Ga", "Sb", "Sb", "Sb", "Sb", "Sb", "Ga", "Ga", "Ga", "Ga", "Ga", "Sb", "Sb", "Sb", "Sb", "Sb", "Ga", "Ga", "Ga", "Ga", "Ga", "Sb", "Sb", "Sb", "Sb", "Sb", "Ga", "Ga", "Ga", "Ga", "Ga", "Be", "Be", "Be", "Be", "Be", "Be", "Be", "Be", "Be", "Be", "Be", "Be", "Be", "Be", "Be", "Be", "Be", "Be", "Be", "Be", "Be", "Be", "Be", "Be", "Be", "Be", "Be", "Be", "Be", "Be", "Be", "Be", "Be", "Be", "Be", "Be", "Be", "Be", "Be", "Be", "Be", "Be", "Be", "Be", "Be", "Be", "Be", "Be", "Be", "Be", "Be", "Be", "Be", "Be", "Be", "Be", "Be", "Be", "Be", "Be", "Be", "Be", "Be", "Be", "Be", "Be", "Be", "Be", "Be", "Be", "Be", "Be", "Be", "Be", "Be", "Be", "Be", "Be", "Be", "Be", "Be", "Be", "Be", "Be", "Be", "Be", "Be", "Be", "Be", "Be", "Be", "Be", "Be", "Be", "Be", "Be", "Be", "Be", "Be", "Be", "Be", "Be", "Be", "Be", "Be", "Be", "Be", "Be", "Be", "Be", "Be", "Be", "Be", "Be", "Be", "Be", "Be", "Be", "Be", "Be", "Be", "Be", "Be", "Be", "Be", "Be"], "cartesian_positions_angstrom": [[-0.802, 3.602, -15.374], [-1.854, 1.526, -15.372], [-5.791, 11.007, -15.367], [-5.58, 7.085, -15.365], [-3.094, 3.389, -15.367], [-10.334, 10.605, -15.367], [-1.02, 7.513, -15.36], [-3.306, 7.298, -15.356], [-4.561, 9.143, -15.356], [3.718, 4.001, -15.359], [-6.834, 8.914, -15.358], [-2.058, 5.449, -15.357], [-9.098, 8.736, -15.355], [1.442, 3.794, -15.36], [-8.08, 10.806, -15.355], [0.218, 5.672, -15.358], [-11.37, 8.518, -15.356], [-4.334, 5.243, -15.347], [-6.607, 5.017, -15.345], [-7.867, 6.871, -15.343], [0.403, 1.737, -15.346], [-6.911, 10.212, -13.631], [-1.871, 2.879, -13.629], [-11.439, 9.818, -13.586], [-2.076, 6.769, -13.578], [-6.689, 6.318, -13.568], [2.648, 3.262, -13.576], [1.378, 5.112, -13.557], [-3.366, 8.613, -13.538], [-10.167, 7.972, -13.546], [-3.135, 4.71, -13.54], [-0.851, 4.923, -13.538], [-5.408, 4.485, -13.529], [-5.639, 8.387, -13.53], [-7.925, 8.164, -13.516], [-0.672, 0.985, -13.513], [-8.959, 6.109, -13.505], [-9.155, 10.042, -13.503], [-8.108, 12.097, -13.499], [0.192, 6.986, -13.502], [0.375, 3.04, -13.487], [-4.38, 6.539, -13.467], [-10.824, 10.827, -11.555], [-2.26, 2.047, -11.554], [-6.378, 10.94, -11.548], [-3.042, 6.484, -11.411], [-5.674, 6.558, -11.4], [-2.166, 8.675, -10.025], [-2.254, 4.262, -10.028], [-6.413, 8.752, -9.993], [-10.816, 8.716, -9.951], [2.15, 4.278, -9.956], [-0.075, 4.324, -8.474], [-8.604, 8.691, -8.458], [-4.373, 4.258, -8.441], [-4.28, 8.752, -8.426], [-13.009, 8.675, -8.42], [-0.008, 2.175, -6.908], [-8.66, 6.549, -6.884], [-8.664, 10.843, -6.903], [-0.01, 6.463, -6.891], [-4.334, 6.503, -6.944], [-6.504, 10.84, -5.366], [-2.168, 6.504, -5.366], [-6.504, 6.504, -5.366], [2.168, 2.168, -5.366], [-2.168, 2.168, -5.366], [-10.84, 8.672, -3.833], [-2.168, 8.672, -3.833], [-6.504, 8.672, -3.833], [2.168, 4.336, -3.833], [-2.168, 4.336, -3.833], [-4.336, 8.672, -2.3], [0.0, 4.336, -2.3], [-4.336, 4.336, -2.3], [-8.672, 8.672, -2.3], [4.336, 4.336, -2.3], [-8.672, 6.504, -0.766], [0.0, 6.504, -0.766], [-4.336, 6.504, -0.766], [-8.672, 10.84, -0.766], [0.0, 2.168, -0.766], [-2.168, 6.504, 0.766], [2.168, 2.168, 0.766], [-2.168, 2.168, 0.766], [-6.504, 6.504, 0.766], [-6.504, 10.84, 0.766], [-2.168, 8.672, 2.3], [2.168, 4.336, 2.3], [-2.168, 4.336, 2.3], [-6.504, 8.672, 2.3], [-10.84, 8.672, 2.3], [0.0, 4.336, 3.833], [-8.672, 8.672, 3.833], [4.336, 4.336, 3.833], [-4.336, 4.336, 3.833], [-4.336, 8.672, 3.833], [0.0, 6.504, 5.366], [-8.672, 10.84, 5.366], [0.0, 2.168, 5.366], [-4.336, 6.504, 5.366], [-8.672, 6.504, 5.366], [2.171, 2.21, 6.898], [-6.509, 6.463, 6.897], [-6.504, 10.847, 6.897], [-2.166, 2.188, 6.903], [-2.172, 6.486, 6.902], [-6.521, 8.65, 8.418], [-10.812, 8.703, 8.428], [-2.206, 8.637, 8.464], [2.206, 4.373, 8.466], [-2.171, 4.337, 8.477], [-8.657, 8.678, 10.008], [-4.408, 8.53, 10.018], [-4.374, 4.216, 10.026], [0.031, 4.388, 10.026], [0.075, 0.11, 10.02], [-0.034, 6.477, 11.908], [-4.572, 6.06, 11.936], [0.167, 2.563, 11.94], [-4.783, 9.991, 11.991], [-10.357, 7.515, 11.992], [-8.296, 11.648, 11.994], [-7.05, 9.802, 12.002], [2.437, 2.776, 12.007], [-6.839, 5.872, 12.013], [-5.818, 7.915, 12.022], [-2.103, 2.367, 12.025], [-2.3, 6.287, 12.026], [-11.594, 9.393, 12.033], [-9.341, 9.596, 12.051], [-5.619, 3.993, 12.06], [-8.078, 7.711, 12.055], [1.215, 4.64, 12.068], [-1.087, 4.414, 12.078], [-3.316, 4.22, 12.088], [3.45, 4.84, 12.081], [-3.522, 8.129, 12.091], [-9.181, 6.965, 13.823], [-5.865, 9.234, 13.824], [-9.382, 10.906, 13.827], [1.152, 5.949, 13.833], [1.353, 2.023, 13.828], [-5.655, 5.317, 13.832], [-10.412, 8.822, 13.829], [-1.113, 5.74, 13.834], [-0.911, 1.825, 13.833], [-4.636, 7.373, 13.834], [-3.387, 5.534, 13.838], [-7.114, 11.101, 13.833], [-3.595, 9.453, 13.839], [-4.423, 3.458, 13.847], [-8.139, 9.038, 13.844], [2.389, 4.078, 13.851], [-12.681, 8.627, 13.852], [0.121, 3.877, 13.854], [-6.901, 7.172, 13.853], [-2.149, 3.666, 13.865], [-2.353, 7.584, 13.868], [-8.102, 7.719, 15.632], [-4.795, 9.989, 15.627], [-5.829, 7.925, 15.633], [-9.337, 9.579, 15.631], [-10.372, 7.513, 15.628], [-7.066, 9.784, 15.63], [-11.607, 9.375, 15.632], [-8.306, 11.646, 15.627], [0.163, 2.562, 15.625], [3.466, 4.832, 15.638], [2.432, 2.766, 15.636], [-1.077, 4.418, 15.644], [-2.11, 2.353, 15.643], [1.195, 4.627, 15.64], [-3.349, 4.212, 15.643], [-0.044, 6.483, 15.624], [-4.588, 6.066, 15.625], [-5.621, 4.003, 15.642], [-2.317, 6.273, 15.643], [-6.86, 5.858, 15.637], [-3.558, 8.132, 15.638], [-9.171, 6.966, 17.414], [-5.868, 9.238, 17.417], [-6.902, 7.174, 17.421], [-10.407, 8.827, 17.416], [-7.105, 11.099, 17.418], [-8.138, 9.032, 17.418], [-12.678, 8.621, 17.418], [-9.373, 10.892, 17.415], [-0.907, 1.809, 17.419], [2.396, 4.081, 17.421], [1.362, 2.015, 17.418], [-2.149, 3.668, 17.428], [1.155, 5.939, 17.421], [0.124, 3.873, 17.421], [-4.422, 3.458, 17.421], [-1.116, 5.731, 17.421], [-5.662, 5.315, 17.42], [-2.359, 7.589, 17.425], [-3.391, 5.523, 17.422], [-3.599, 9.444, 17.42], [-4.63, 7.378, 17.417], [-8.101, 7.717, 19.201], [-4.799, 9.987, 19.203], [-5.832, 7.92, 19.203], [-9.336, 9.578, 19.203], [-10.369, 7.513, 19.202], [-7.068, 9.781, 19.201], [-11.605, 9.372, 19.2], [-8.302, 11.645, 19.2], [0.166, 2.559, 19.201], [3.47, 4.831, 19.203], [2.437, 2.767, 19.201], [-1.077, 4.414, 19.208], [-2.108, 2.352, 19.208], [1.197, 4.623, 19.204], [-3.351, 4.206, 19.207], [-0.046, 6.478, 19.204], [-4.594, 6.062, 19.204], [-5.625, 3.996, 19.206], [-2.32, 6.27, 19.205], [-6.866, 5.855, 19.203], [-3.562, 8.126, 19.203], [-9.173, 6.962, 20.986], [-5.872, 9.23, 20.989], [-6.906, 7.165, 20.992], [-10.404, 8.824, 20.99], [-7.102, 11.096, 20.987], [-8.137, 9.028, 20.986], [-12.673, 8.623, 20.982], [-9.37, 10.893, 20.986], [-0.903, 1.812, 20.989], [2.4, 4.083, 20.988], [1.369, 2.019, 20.987], [-2.15, 3.666, 21.007], [1.154, 5.938, 20.993], [0.126, 3.875, 20.983], [-4.428, 3.454, 20.986], [-1.117, 5.729, 20.991], [-5.67, 5.303, 20.99], [-2.365, 7.579, 20.992], [-3.398, 5.517, 20.991], [-3.605, 9.436, 20.991], [-4.638, 7.371, 20.986]]}, "structure_relaxed_in_r2scan": {"lattice_angstrom": [[4.336, 4.336, 0.0], [-13.008, 8.672, 0.0], [2.234, -2.878, 38.159]], "species": ["Be", "Be", "Be", "Be", "Be", "Be", "Be", "Be", "Be", "Be", "Be", "Be", "Be", "Be", "Be", "Be", "Be", "Be", "Be", "Be", "Be", "Be", "Be", "Be", "Be", "Be", "Be", "Be", "Be", "Be", "Be", "Be", "Be", "Be", "Be", "Be", "Be", "Be", "Be", "Be", "Be", "Be", "Ga", "Ga", "Ga", "Ga", "Ga", "Sb", "Sb", "Sb", "Sb", "Sb", "Ga", "Ga", "Ga", "Ga", "Ga", "Sb", "Sb", "Sb", "Sb", "Sb", "Ga", "Ga", "Ga", "Ga", "Ga", "Sb", "Sb", "Sb", "Sb", "Sb", "Ga", "Ga", "Ga", "Ga", "Ga", "Sb", "Sb", "Sb", "Sb", "Sb", "Ga", "Ga", "Ga", "Ga", "Ga", "Sb", "Sb", "Sb", "Sb", "Sb", "Ga", "Ga", "Ga", "Ga", "Ga", "Sb", "Sb", "Sb", "Sb", "Sb", "Ga", "Ga", "Ga", "Ga", "Ga", "Sb", "Sb", "Sb", "Sb", "Sb", "Ga", "Ga", "Ga", "Ga", "Ga", "Be", "Be", "Be", "Be", "Be", "Be", "Be", "Be", "Be", "Be", "Be", "Be", "Be", "Be", "Be", "Be", "Be", "Be", "Be", "Be", "Be", "Be", "Be", "Be", "Be", "Be", "Be", "Be", "Be", "Be", "Be", "Be", "Be", "Be", "Be", "Be", "Be", "Be", "Be", "Be", "Be", "Be", "Be", "Be", "Be", "Be", "Be", "Be", "Be", "Be", "Be", "Be", "Be", "Be", "Be", "Be", "Be", "Be", "Be", "Be", "Be", "Be", "Be", "Be", "Be", "Be", "Be", "Be", "Be", "Be", "Be", "Be", "Be", "Be", "Be", "Be", "Be", "Be", "Be", "Be", "Be", "Be", "Be", "Be", "Be", "Be", "Be", "Be", "Be", "Be", "Be", "Be", "Be", "Be", "Be", "Be", "Be", "Be", "Be", "Be", "Be", "Be", "Be", "Be", "Be", "Be", "Be", "Be", "Be", "Be", "Be", "Be", "Be", "Be", "Be", "Be", "Be", "Be", "Be", "Be", "Be", "Be", "Be", "Be", "Be", "Be"], "cartesian_positions_angstrom": [[-0.804, 3.595, -15.393], [-1.858, 1.514, -15.386], [-5.794, 11.002, -15.382], [-5.586, 7.078, -15.378], [-3.101, 3.378, -15.387], [-10.339, 10.6, -15.382], [-1.025, 7.501, -15.369], [-3.315, 7.288, -15.363], [-4.568, 9.14, -15.38], [3.715, 3.996, -15.379], [-6.835, 8.91, -15.381], [-2.061, 5.433, -15.378], [-9.101, 8.732, -15.373], [1.439, 3.786, -15.376], [-8.084, 10.805, -15.369], [0.218, 5.66, -15.373], [-11.372, 8.513, -15.378], [-4.337, 5.23, -15.362], [-6.611, 5.005, -15.373], [-7.875, 6.866, -15.351], [0.399, 1.732, -15.357], [-6.89, 10.209, -13.638], [-1.858, 2.874, -13.647], [-11.411, 9.817, -13.589], [-2.069, 6.76, -13.575], [-6.674, 6.314, -13.56], [2.663, 3.266, -13.589], [1.404, 5.109, -13.553], [-3.354, 8.613, -13.563], [-10.15, 7.977, -13.557], [-3.119, 4.7, -13.567], [-0.835, 4.912, -13.55], [-5.396, 4.473, -13.554], [-5.624, 8.388, -13.56], [-7.905, 8.172, -13.533], [-0.65, 0.975, -13.509], [-8.94, 6.097, -13.497], [-9.127, 10.034, -13.495], [-8.09, 12.108, -13.508], [0.202, 6.986, -13.497], [0.385, 3.048, -13.487], [-4.373, 6.532, -13.445], [-10.853, 10.851, -11.554], [-2.31, 2.111, -11.557], [-6.4, 10.923, -11.549], [-3.03, 6.492, -11.387], [-5.666, 6.536, -11.375], [-2.172, 8.676, -9.996], [-2.256, 4.288, -9.983], [-6.428, 8.741, -9.978], [-10.826, 8.719, -9.95], [2.144, 4.311, -9.954], [-0.061, 4.332, -8.45], [-8.619, 8.686, -8.447], [-4.383, 4.263, -8.405], [-4.295, 8.752, -8.404], [-13.013, 8.677, -8.416], [-0.008, 2.174, -6.902], [-8.666, 6.548, -6.872], [-8.666, 10.844, -6.901], [-0.008, 6.466, -6.873], [-4.337, 6.506, -6.929], [-6.504, 10.84, -5.366], [-2.168, 6.504, -5.366], [-6.504, 6.504, -5.366], [2.168, 2.168, -5.366], [-2.168, 2.168, -5.366], [-10.84, 8.672, -3.833], [-2.168, 8.672, -3.833], [-6.504, 8.672, -3.833], [2.168, 4.336, -3.833], [-2.168, 4.336, -3.833], [-4.336, 8.672, -2.3], [0.0, 4.336, -2.3], [-4.336, 4.336, -2.3], [-8.672, 8.672, -2.3], [4.336, 4.336, -2.3], [-8.672, 6.504, -0.766], [0.0, 6.504, -0.766], [-4.336, 6.504, -0.766], [-8.672, 10.84, -0.766], [0.0, 2.168, -0.766], [-2.168, 6.504, 0.766], [2.168, 2.168, 0.766], [-2.168, 2.168, 0.766], [-6.504, 6.504, 0.766], [-6.504, 10.84, 0.766], [-2.168, 8.672, 2.3], [2.168, 4.336, 2.3], [-2.168, 4.336, 2.3], [-6.504, 8.672, 2.3], [-10.84, 8.672, 2.3], [0.0, 4.336, 3.833], [-8.672, 8.672, 3.833], [4.336, 4.336, 3.833], [-4.336, 4.336, 3.833], [-4.336, 8.672, 3.833], [0.0, 6.504, 5.366], [-8.672, 10.84, 5.366], [0.0, 2.168, 5.366], [-4.336, 6.504, 5.366], [-8.672, 6.504, 5.366], [2.171, 2.197, 6.891], [-6.507, 6.478, 6.891], [-6.503, 10.844, 6.892], [-2.166, 2.184, 6.893], [-2.17, 6.481, 6.893], [-6.517, 8.655, 8.429], [-10.819, 8.695, 8.431], [-2.199, 8.639, 8.446], [2.195, 4.366, 8.456], [-2.174, 4.331, 8.473], [-8.663, 8.692, 10.026], [-4.383, 8.585, 10.026], [-4.381, 4.258, 10.033], [0.024, 4.396, 10.036], [0.052, 0.098, 10.025], [-0.043, 6.467, 11.905], [-4.582, 6.054, 11.939], [0.159, 2.55, 11.934], [-4.799, 9.988, 12.0], [-10.368, 7.51, 12.004], [-8.306, 11.632, 11.996], [-7.059, 9.786, 12.006], [2.432, 2.768, 12.005], [-6.856, 5.86, 12.008], [-5.834, 7.913, 12.026], [-2.112, 2.355, 12.023], [-2.309, 6.273, 12.019], [-11.6, 9.376, 12.034], [-9.355, 9.591, 12.061], [-5.632, 3.986, 12.065], [-8.084, 7.698, 12.063], [1.21, 4.625, 12.072], [-1.103, 4.405, 12.088], [-3.321, 4.204, 12.092], [3.441, 4.834, 12.085], [-3.533, 8.116, 12.093], [-9.173, 6.97, 13.832], [-5.86, 9.237, 13.834], [-9.371, 10.905, 13.832], [1.156, 5.948, 13.836], [1.358, 2.026, 13.828], [-5.644, 5.319, 13.832], [-10.402, 8.824, 13.843], [-1.103, 5.741, 13.833], [-0.899, 1.827, 13.83], [-4.628, 7.378, 13.84], [-3.386, 5.534, 13.839], [-7.103, 11.106, 13.834], [-3.592, 9.454, 13.846], [-4.417, 3.459, 13.85], [-8.13, 9.042, 13.85], [2.396, 4.08, 13.858], [-12.673, 8.629, 13.854], [0.129, 3.879, 13.857], [-6.895, 7.177, 13.854], [-2.145, 3.668, 13.874], [-2.347, 7.589, 13.866], [-8.097, 7.716, 15.63], [-4.796, 9.984, 15.624], [-5.829, 7.921, 15.631], [-9.338, 9.576, 15.63], [-10.371, 7.508, 15.632], [-7.062, 9.782, 15.628], [-11.606, 9.371, 15.628], [-8.304, 11.641, 15.623], [0.164, 2.558, 15.621], [3.468, 4.828, 15.633], [2.434, 2.761, 15.628], [-1.078, 4.412, 15.642], [-2.11, 2.347, 15.638], [1.197, 4.624, 15.64], [-3.348, 4.208, 15.64], [-0.045, 6.476, 15.62], [-4.589, 6.062, 15.624], [-5.621, 3.998, 15.64], [-2.316, 6.268, 15.634], [-6.861, 5.855, 15.628], [-3.557, 8.129, 15.634], [-9.165, 6.972, 17.412], [-5.867, 9.242, 17.418], [-6.896, 7.177, 17.424], [-10.401, 8.831, 17.421], [-7.097, 11.101, 17.418], [-8.133, 9.036, 17.415], [-12.673, 8.624, 17.417], [-9.369, 10.896, 17.414], [-0.903, 1.812, 17.412], [2.401, 4.083, 17.421], [1.371, 2.019, 17.415], [-2.146, 3.669, 17.432], [1.161, 5.942, 17.42], [0.128, 3.878, 17.42], [-4.418, 3.462, 17.419], [-1.115, 5.732, 17.42], [-5.658, 5.318, 17.418], [-2.353, 7.59, 17.423], [-3.385, 5.526, 17.415], [-3.593, 9.446, 17.418], [-4.624, 7.384, 17.417], [-8.097, 7.718, 19.201], [-4.799, 9.983, 19.2], [-5.831, 7.919, 19.204], [-9.338, 9.575, 19.203], [-10.368, 7.511, 19.209], [-7.066, 9.782, 19.203], [-11.603, 9.371, 19.199], [-8.299, 11.643, 19.198], [0.167, 2.557, 19.199], [3.47, 4.827, 19.2], [2.439, 2.766, 19.202], [-1.078, 4.411, 19.21], [-2.107, 2.349, 19.21], [1.199, 4.62, 19.208], [-3.351, 4.204, 19.206], [-0.045, 6.474, 19.2], [-4.594, 6.059, 19.203], [-5.626, 3.995, 19.21], [-2.322, 6.269, 19.202], [-6.864, 5.856, 19.202], [-3.559, 8.126, 19.204], [-9.168, 6.968, 20.99], [-5.867, 9.238, 20.992], [-6.896, 7.168, 21.001], [-10.397, 8.83, 20.997], [-7.091, 11.1, 20.994], [-8.13, 9.039, 20.987], [-12.664, 8.631, 20.984], [-9.365, 10.898, 20.992], [-0.9, 1.813, 20.985], [2.409, 4.084, 20.994], [1.381, 2.024, 20.992], [-2.145, 3.665, 21.017], [1.163, 5.942, 20.995], [0.132, 3.881, 20.988], [-4.423, 3.459, 20.991], [-1.116, 5.732, 20.996], [-5.666, 5.308, 20.995], [-2.36, 7.58, 20.999], [-3.386, 5.523, 20.987], [-3.593, 9.446, 20.993], [-4.631, 7.379, 20.99]]}}, {"contact_face": "(0001)", "contact_strains_percent": [2.9, -3.2], "area_angstrom2": 75.2, "formula": "Be136Ga32Sb28", "electron_barrier_eV": 0.23, "hole_barrier_eV": 0.31, "interface_energy_J_per_m2": 1.47, "k_mesh": [4, 2, 1], "largest_force_eV_per_angstrom": 0.026, "relaxation_settled": true, "thickest_mixed_layer_angstrom": 0.0, "contact_atoms": 136, "contact_atoms_over_3.6_angstrom_from_the_semiconductors": 103, "structure_from_the_learned_potential": {"lattice_angstrom": [[4.336, 4.336, 0.0], [-8.672, 8.672, 0.0], [2.447, 0.241, 38.166]], "species": ["Be", "Be", "Be", "Be", "Be", "Be", "Be", "Be", "Be", "Be", "Be", "Be", "Be", "Be", "Be", "Be", "Be", "Be", "Be", "Be", "Be", "Be", "Be", "Be", "Be", "Be", "Be", "Be", "Be", "Be", "Be", "Be", "Be", "Be", "Ga", "Ga", "Ga", "Ga", "Sb", "Sb", "Sb", "Sb", "Ga", "Ga", "Ga", "Ga", "Sb", "Sb", "Sb", "Sb", "Ga", "Ga", "Ga", "Ga", "Sb", "Sb", "Sb", "Sb", "Ga", "Ga", "Ga", "Ga", "Sb", "Sb", "Sb", "Sb", "Ga", "Ga", "Ga", "Ga", "Sb", "Sb", "Sb", "Sb", "Ga", "Ga", "Ga", "Ga", "Sb", "Sb", "Sb", "Sb", "Ga", "Ga", "Ga", "Ga", "Sb", "Sb", "Sb", "Sb", "Ga", "Ga", "Ga", "Ga", "Be", "Be", "Be", "Be", "Be", "Be", "Be", "Be", "Be", "Be", "Be", "Be", "Be", "Be", "Be", "Be", "Be", "Be", "Be", "Be", "Be", "Be", "Be", "Be", "Be", "Be", "Be", "Be", "Be", "Be", "Be", "Be", "Be", "Be", "Be", "Be", "Be", "Be", "Be", "Be", "Be", "Be", "Be", "Be", "Be", "Be", "Be", "Be", "Be", "Be", "Be", "Be", "Be", "Be", "Be", "Be", "Be", "Be", "Be", "Be", "Be", "Be", "Be", "Be", "Be", "Be", "Be", "Be", "Be", "Be", "Be", "Be", "Be", "Be", "Be", "Be", "Be", "Be", "Be", "Be", "Be", "Be", "Be", "Be", "Be", "Be", "Be", "Be", "Be", "Be", "Be", "Be", "Be", "Be", "Be", "Be", "Be", "Be", "Be", "Be", "Be", "Be"], "cartesian_positions_angstrom": [[2.243, 2.684, -15.413], [-4.137, 11.619, -15.409], [-6.161, 7.54, -15.407], [-3.882, 7.795, -15.399], [1.981, 6.508, -15.397], [-2.604, 6.004, -15.39], [-2.855, 9.828, -15.394], [-7.45, 9.309, -15.395], [-5.151, 9.581, -15.395], [-0.06, 2.432, -15.39], [-1.571, 8.046, -15.387], [3.261, 4.718, -15.391], [-3.63, 3.961, -15.38], [-1.329, 4.207, -15.383], [0.961, 4.46, -15.381], [-4.894, 5.762, -15.372], [-0.309, 6.265, -15.364], [-2.933, 11.148, -13.654], [1.132, 1.929, -13.633], [-2.671, 7.333, -13.622], [-1.135, 1.675, -13.602], [-5.202, 10.882, -13.606], [-1.392, 5.507, -13.591], [-2.424, 3.471, -13.58], [-1.634, 9.368, -13.573], [-8.539, 8.572, -13.57], [0.883, 5.746, -13.565], [-3.951, 9.102, -13.565], [2.176, 3.968, -13.559], [-6.225, 8.856, -13.559], [-4.954, 7.071, -13.55], [-3.699, 5.264, -13.533], [-0.125, 3.712, -13.532], [-0.381, 7.557, -13.496], [2.185, 2.22, -11.584], [-6.386, 6.478, -11.569], [2.09, 6.514, -11.56], [-2.177, 6.451, -11.548], [-6.487, 8.683, -10.028], [-2.16, 8.645, -9.997], [2.162, 4.362, -9.984], [-2.18, 4.319, -9.965], [-8.654, 8.677, -8.463], [-4.338, 8.681, -8.453], [-0.001, 4.332, -8.43], [-0.015, 8.669, -8.424], [0.005, 2.16, -6.908], [-0.001, 6.5, -6.898], [-4.339, 6.513, -6.91], [-4.334, 10.848, -6.917], [-6.504, 6.504, -5.366], [2.168, 2.168, -5.366], [-2.168, 2.168, -5.366], [-2.168, 6.504, -5.366], [-6.504, 8.672, -3.833], [2.168, 4.336, -3.833], [-2.168, 4.336, -3.833], [-2.168, 8.672, -3.833], [-4.336, 4.336, -2.3], [-4.336, 8.672, -2.3], [0.0, 0.0, -2.3], [0.0, 4.336, -2.3], [-4.336, 6.504, -0.766], [-4.336, 10.84, -0.766], [0.0, 2.168, -0.766], [0.0, 6.504, -0.766], [-2.168, 2.168, 0.766], [-2.168, 6.504, 0.766], [-6.504, 6.504, 0.766], [2.168, 2.168, 0.766], [-2.168, 4.336, 2.3], [-2.168, 8.672, 2.3], [-6.504, 8.672, 2.3], [2.168, 4.336, 2.3], [0.0, 0.0, 3.833], [0.0, 4.336, 3.833], [-4.336, 4.336, 3.833], [-4.336, 8.672, 3.833], [0.0, 2.168, 5.366], [0.0, 6.504, 5.366], [-4.336, 6.504, 5.366], [-4.336, 10.84, 5.366], [-6.505, 6.507, 6.901], [2.173, 2.21, 6.898], [-2.169, 2.172, 6.901], [-2.175, 6.465, 6.898], [-2.18, 8.645, 8.424], [-6.487, 8.703, 8.426], [-2.19, 4.315, 8.474], [2.19, 4.364, 8.472], [-4.33, 8.659, 10.002], [0.001, 4.309, 10.025], [-0.062, 8.486, 10.026], [0.064, 0.141, 10.024], [-0.14, 6.256, 11.902], [0.108, 2.432, 11.912], [-4.732, 5.742, 11.97], [-3.973, 11.62, 11.98], [-6.008, 7.53, 11.984], [-2.689, 9.844, 11.996], [2.404, 2.693, 12.002], [-2.433, 6.013, 12.008], [-2.183, 2.187, 12.015], [-1.429, 8.032, 12.034], [-7.279, 9.334, 12.036], [-4.998, 9.588, 12.047], [-3.708, 7.778, 12.059], [-1.179, 4.208, 12.068], [1.146, 4.484, 12.072], [3.402, 4.73, 12.082], [-3.433, 3.966, 12.092], [-4.816, 7.045, 13.819], [1.313, 1.957, 13.822], [-5.061, 10.888, 13.822], [-1.485, 9.344, 13.823], [1.064, 5.786, 13.828], [-1.227, 5.526, 13.827], [-0.976, 1.709, 13.828], [-6.078, 8.832, 13.826], [-2.772, 11.134, 13.827], [-0.219, 7.556, 13.835], [-3.526, 5.273, 13.835], [-3.781, 9.095, 13.84], [0.042, 3.738, 13.848], [2.336, 3.988, 13.851], [-8.374, 8.586, 13.848], [-2.508, 7.302, 13.853], [-2.249, 3.478, 13.864], [2.139, 6.501, 15.638], [1.12, 4.464, 15.638], [0.1, 2.424, 15.618], [-3.472, 3.952, 15.636], [-0.155, 6.248, 15.619], [-1.176, 4.207, 15.64], [-4.746, 5.736, 15.622], [-1.432, 8.032, 15.631], [-2.451, 5.99, 15.635], [-6.024, 7.521, 15.623], [-2.706, 9.818, 15.626], [-3.73, 7.777, 15.628], [-7.297, 9.31, 15.629], [-3.983, 11.605, 15.622], [-5.002, 9.563, 15.627], [3.415, 4.718, 15.635], [2.393, 2.675, 15.631], [1.063, 5.777, 17.417], [0.044, 3.735, 17.417], [-0.976, 1.696, 17.414], [-0.211, 7.561, 17.414], [-1.23, 5.522, 17.416], [-2.252, 3.482, 17.422], [-1.486, 9.348, 17.411], [-2.507, 7.308, 17.417], [-3.527, 5.266, 17.416], [-2.763, 11.134, 17.41], [-3.782, 9.092, 17.413], [-4.802, 7.051, 17.408], [-8.374, 8.581, 17.415], [-5.057, 10.878, 17.409], [-6.078, 8.838, 17.41], [2.339, 3.992, 17.418], [1.318, 1.951, 17.412], [2.139, 6.499, 19.203], [1.117, 4.459, 19.201], [0.097, 2.419, 19.195], [-3.472, 3.95, 19.2], [-0.156, 6.246, 19.197], [-1.177, 4.204, 19.202], [-4.746, 5.736, 19.194], [-1.43, 8.03, 19.196], [-2.45, 5.99, 19.201], [-6.022, 7.52, 19.191], [-2.706, 9.816, 19.193], [-3.726, 7.776, 19.193], [-7.3, 9.305, 19.194], [-3.983, 11.601, 19.191], [-5.002, 9.561, 19.193], [3.413, 4.714, 19.199], [2.393, 2.673, 19.196], [1.064, 5.773, 20.987], [0.042, 3.731, 20.986], [-0.981, 1.69, 20.986], [-0.208, 7.559, 20.981], [-1.231, 5.518, 20.988], [-2.251, 3.476, 20.991], [-1.484, 9.348, 20.976], [-2.504, 7.305, 20.983], [-3.524, 5.265, 20.986], [-2.763, 11.132, 20.974], [-3.782, 9.092, 20.98], [-4.801, 7.05, 20.973], [-8.377, 8.58, 20.981], [-5.062, 10.874, 20.974], [-6.079, 8.836, 20.973], [2.336, 3.987, 20.983], [1.315, 1.947, 20.979]]}, "structure_relaxed_in_r2scan": {"lattice_angstrom": [[4.336, 4.336, 0.0], [-8.672, 8.672, 0.0], [2.463, 0.242, 38.173]], "species": ["Be", "Be", "Be", "Be", "Be", "Be", "Be", "Be", "Be", "Be", "Be", "Be", "Be", "Be", "Be", "Be", "Be", "Be", "Be", "Be", "Be", "Be", "Be", "Be", "Be", "Be", "Be", "Be", "Be", "Be", "Be", "Be", "Be", "Be", "Ga", "Ga", "Ga", "Ga", "Sb", "Sb", "Sb", "Sb", "Ga", "Ga", "Ga", "Ga", "Sb", "Sb", "Sb", "Sb", "Ga", "Ga", "Ga", "Ga", "Sb", "Sb", "Sb", "Sb", "Ga", "Ga", "Ga", "Ga", "Sb", "Sb", "Sb", "Sb", "Ga", "Ga", "Ga", "Ga", "Sb", "Sb", "Sb", "Sb", "Ga", "Ga", "Ga", "Ga", "Sb", "Sb", "Sb", "Sb", "Ga", "Ga", "Ga", "Ga", "Sb", "Sb", "Sb", "Sb", "Ga", "Ga", "Ga", "Ga", "Be", "Be", "Be", "Be", "Be", "Be", "Be", "Be", "Be", "Be", "Be", "Be", "Be", "Be", "Be", "Be", "Be", "Be", "Be", "Be", "Be", "Be", "Be", "Be", "Be", "Be", "Be", "Be", "Be", "Be", "Be", "Be", "Be", "Be", "Be", "Be", "Be", "Be", "Be", "Be", "Be", "Be", "Be", "Be", "Be", "Be", "Be", "Be", "Be", "Be", "Be", "Be", "Be", "Be", "Be", "Be", "Be", "Be", "Be", "Be", "Be", "Be", "Be", "Be", "Be", "Be", "Be", "Be", "Be", "Be", "Be", "Be", "Be", "Be", "Be", "Be", "Be", "Be", "Be", "Be", "Be", "Be", "Be", "Be", "Be", "Be", "Be", "Be", "Be", "Be", "Be", "Be", "Be", "Be", "Be", "Be", "Be", "Be", "Be", "Be", "Be", "Be"], "cartesian_positions_angstrom": [[2.231, 2.678, -15.425], [-4.149, 11.615, -15.42], [-6.17, 7.53, -15.421], [-3.889, 7.789, -15.411], [1.969, 6.504, -15.413], [-2.614, 5.997, -15.406], [-2.862, 9.819, -15.412], [-7.458, 9.302, -15.418], [-5.162, 9.57, -15.411], [-0.073, 2.432, -15.404], [-1.579, 8.04, -15.408], [3.244, 4.713, -15.412], [-3.638, 3.956, -15.396], [-1.341, 4.204, -15.406], [0.953, 4.457, -15.404], [-4.9, 5.754, -15.387], [-0.318, 6.263, -15.382], [-2.933, 11.158, -13.661], [1.132, 1.933, -13.642], [-2.667, 7.344, -13.638], [-1.126, 1.677, -13.61], [-5.196, 10.885, -13.608], [-1.381, 5.512, -13.593], [-2.413, 3.487, -13.601], [-1.634, 9.37, -13.583], [-8.533, 8.582, -13.579], [0.889, 5.75, -13.571], [-3.941, 9.108, -13.571], [2.18, 3.981, -13.589], [-6.229, 8.859, -13.594], [-4.948, 7.084, -13.549], [-3.688, 5.27, -13.537], [-0.117, 3.726, -13.538], [-0.369, 7.573, -13.503], [2.198, 2.176, -11.591], [-6.405, 6.481, -11.572], [2.106, 6.522, -11.57], [-2.17, 6.485, -11.555], [-6.487, 8.669, -9.984], [-2.16, 8.655, -9.969], [2.167, 4.346, -9.983], [-2.175, 4.331, -9.961], [-8.664, 8.673, -8.439], [-4.334, 8.678, -8.422], [0.006, 4.329, -8.424], [-0.004, 8.667, -8.41], [0.002, 2.162, -6.9], [0.001, 6.497, -6.894], [-4.336, 6.507, -6.896], [-4.336, 10.846, -6.9], [-6.504, 6.504, -5.366], [2.168, 2.168, -5.366], [-2.168, 2.168, -5.366], [-2.168, 6.504, -5.366], [-6.504, 8.672, -3.833], [2.168, 4.336, -3.833], [-2.168, 4.336, -3.833], [-2.168, 8.672, -3.833], [-4.336, 4.336, -2.3], [-4.336, 8.672, -2.3], [0.0, 0.0, -2.3], [0.0, 4.336, -2.3], [-4.336, 6.504, -0.766], [-4.336, 10.84, -0.766], [0.0, 2.168, -0.766], [0.0, 6.504, -0.766], [-2.168, 2.168, 0.766], [-2.168, 6.504, 0.766], [-6.504, 6.504, 0.766], [2.168, 2.168, 0.766], [-2.168, 4.336, 2.3], [-2.168, 8.672, 2.3], [-6.504, 8.672, 2.3], [2.168, 4.336, 2.3], [0.0, 0.0, 3.833], [0.0, 4.336, 3.833], [-4.336, 4.336, 3.833], [-4.336, 8.672, 3.833], [0.0, 2.168, 5.366], [0.0, 6.504, 5.366], [-4.336, 6.504, 5.366], [-4.336, 10.84, 5.366], [-6.504, 6.505, 6.898], [2.173, 2.198, 6.895], [-2.168, 2.165, 6.894], [-2.174, 6.472, 6.895], [-2.183, 8.647, 8.429], [-6.492, 8.695, 8.431], [-2.188, 4.31, 8.466], [2.182, 4.357, 8.469], [-4.336, 8.674, 10.02], [-0.006, 4.337, 10.042], [-0.052, 8.545, 10.038], [0.046, 0.131, 10.038], [-0.146, 6.244, 11.902], [0.101, 2.416, 11.903], [-4.742, 5.736, 11.976], [-3.98, 11.605, 11.979], [-6.02, 7.522, 11.988], [-2.699, 9.83, 11.998], [2.399, 2.683, 11.994], [-2.447, 5.998, 12.003], [-2.192, 2.172, 12.006], [-1.444, 8.021, 12.038], [-7.279, 9.32, 12.042], [-5.01, 9.58, 12.057], [-3.715, 7.765, 12.064], [-1.193, 4.195, 12.08], [1.143, 4.466, 12.082], [3.391, 4.717, 12.094], [-3.441, 3.95, 12.098], [-4.812, 7.055, 13.833], [1.317, 1.965, 13.824], [-5.056, 10.897, 13.828], [-1.482, 9.352, 13.831], [1.063, 5.792, 13.835], [-1.222, 5.536, 13.827], [-0.968, 1.718, 13.828], [-6.074, 8.838, 13.84], [-2.762, 11.143, 13.829], [-0.214, 7.569, 13.847], [-3.524, 5.281, 13.845], [-3.773, 9.106, 13.848], [0.047, 3.748, 13.858], [2.339, 3.994, 13.864], [-8.366, 8.597, 13.856], [-2.502, 7.31, 13.857], [-2.247, 3.485, 13.872], [2.147, 6.489, 15.633], [1.13, 4.452, 15.639], [0.107, 2.409, 15.618], [-3.462, 3.941, 15.638], [-0.149, 6.234, 15.619], [-1.17, 4.196, 15.641], [-4.741, 5.723, 15.622], [-1.425, 8.022, 15.632], [-2.443, 5.98, 15.631], [-6.017, 7.509, 15.624], [-2.697, 9.807, 15.625], [-3.72, 7.765, 15.628], [-7.287, 9.298, 15.63], [-3.974, 11.592, 15.621], [-4.997, 9.55, 15.627], [3.42, 4.705, 15.636], [2.401, 2.663, 15.628], [1.066, 5.78, 17.416], [0.046, 3.739, 17.417], [-0.974, 1.699, 17.412], [-0.209, 7.567, 17.413], [-1.23, 5.525, 17.414], [-2.25, 3.485, 17.421], [-1.485, 9.352, 17.411], [-2.504, 7.312, 17.416], [-3.524, 5.271, 17.415], [-2.761, 11.137, 17.41], [-3.78, 9.096, 17.411], [-4.8, 7.056, 17.408], [-8.372, 8.584, 17.414], [-5.054, 10.881, 17.408], [-6.077, 8.841, 17.411], [2.34, 3.995, 17.418], [1.32, 1.954, 17.411], [2.146, 6.497, 19.201], [1.123, 4.455, 19.198], [0.104, 2.417, 19.19], [-3.465, 3.946, 19.198], [-0.149, 6.244, 19.192], [-1.17, 4.2, 19.2], [-4.739, 5.733, 19.191], [-1.422, 8.028, 19.195], [-2.442, 5.989, 19.199], [-6.016, 7.516, 19.191], [-2.7, 9.813, 19.193], [-3.719, 7.771, 19.191], [-7.295, 9.3, 19.194], [-3.976, 11.597, 19.188], [-4.996, 9.555, 19.191], [3.419, 4.708, 19.197], [2.398, 2.669, 19.195], [1.069, 5.785, 20.984], [0.044, 3.745, 20.981], [-0.979, 1.7, 20.983], [-0.206, 7.573, 20.978], [-1.227, 5.529, 20.985], [-2.247, 3.489, 20.987], [-1.481, 9.359, 20.976], [-2.498, 7.316, 20.981], [-3.518, 5.28, 20.982], [-2.76, 11.139, 20.974], [-3.779, 9.104, 20.974], [-4.799, 7.062, 20.972], [-8.375, 8.591, 20.976], [-5.06, 10.883, 20.973], [-6.08, 8.847, 20.973], [2.336, 3.998, 20.982], [1.318, 1.955, 20.978]]}}, {"contact_face": "(10-10)", "contact_strains_percent": [0.9, -3.8], "area_angstrom2": 94.0, "formula": "Be168Ga43Sb45", "electron_barrier_eV": 0.35, "hole_barrier_eV": 0.19, "interface_energy_J_per_m2": 1.69, "rough_electron_barriers_at_the_semiconductors_upper_and_lower_faces_from_the_field_in_its_middle_eV": [0.49, 0.21], "k_mesh": [4, 4, 1], "largest_force_eV_per_angstrom": 0.044, "relaxation_settled": true, "thickest_mixed_layer_angstrom": 0.0, "contact_atoms": 168, "contact_atoms_over_3.6_angstrom_from_the_semiconductors": 127, "structure_from_the_learned_potential": {"lattice_angstrom": [[4.336, 8.672, 0.0], [-8.672, 4.336, 0.0], [-5.031, 0.139, 41.641]], "species": ["Be", "Be", "Be", "Be", "Be", "Be", "Be", "Be", "Be", "Be", "Be", "Be", "Be", "Be", "Be", "Be", "Be", "Be", "Be", "Be", "Be", "Be", "Be", "Be", "Be", "Be", "Be", "Be", "Be", "Be", "Be", "Be", "Be", "Be", "Be", "Be", "Be", "Be", "Be", "Be", "Be", "Be", "Be", "Be", "Be", "Be", "Be", "Be", "Sb", "Sb", "Sb", "Sb", "Sb", "Ga", "Ga", "Ga", "Ga", "Ga", "Sb", "Sb", "Sb", "Sb", "Sb", "Ga", "Ga", "Ga", "Ga", "Ga", "Sb", "Sb", "Sb", "Sb", "Sb", "Ga", "Ga", "Ga", "Ga", "Ga", "Sb", "Sb", "Sb", "Sb", "Sb", "Ga", "Ga", "Ga", "Ga", "Ga", "Sb", "Sb", "Sb", "Sb", "Sb", "Ga", "Ga", "Ga", "Ga", "Ga", "Sb", "Sb", "Sb", "Sb", "Sb", "Ga", "Ga", "Ga", "Ga", "Ga", "Sb", "Sb", "Sb", "Sb", "Sb", "Ga", "Ga", "Ga", "Ga", "Ga", "Sb", "Sb", "Sb", "Sb", "Sb", "Ga", "Ga", "Ga", "Ga", "Ga", "Sb", "Sb", "Sb", "Sb", "Sb", "Ga", "Ga", "Ga", "Be", "Be", "Be", "Be", "Be", "Be", "Be", "Be", "Be", "Be", "Be", "Be", "Be", "Be", "Be", "Be", "Be", "Be", "Be", "Be", "Be", "Be", "Be", "Be", "Be", "Be", "Be", "Be", "Be", "Be", "Be", "Be", "Be", "Be", "Be", "Be", "Be", "Be", "Be", "Be", "Be", "Be", "Be", "Be", "Be", "Be", "Be", "Be", "Be", "Be", "Be", "Be", "Be", "Be", "Be", "Be", "Be", "Be", "Be", "Be", "Be", "Be", "Be", "Be", "Be", "Be", "Be", "Be", "Be", "Be", "Be", "Be", "Be", "Be", "Be", "Be", "Be", "Be", "Be", "Be", "Be", "Be", "Be", "Be", "Be", "Be", "Be", "Be", "Be", "Be", "Be", "Be", "Be", "Be", "Be", "Be", "Be", "Be", "Be", "Be", "Be", "Be", "Be", "Be", "Be", "Be", "Be", "Be", "Be", "Be", "Be", "Be", "Be", "Be", "Be", "Be", "Be", "Be", "Be", "Be"], "cartesian_positions_angstrom": [[1.226, 9.055, -17.713], [-0.961, 8.336, -17.712], [-4.201, 3.637, -17.708], [-2.044, 11.603, -17.702], [0.138, 5.084, -17.701], [-7.448, 6.156, -17.703], [-3.107, 7.618, -17.69], [2.306, 5.793, -17.693], [-2.033, 4.36, -17.693], [-0.965, 1.106, -17.683], [-5.292, 6.901, -17.689], [-4.205, 10.86, -17.632], [-5.814, 4.91, -17.08], [1.754, 3.811, -17.068], [-1.487, 6.352, -17.063], [-2.577, 2.371, -17.057], [-3.67, 5.621, -17.046], [-0.412, 10.328, -17.047], [0.682, 7.068, -17.042], [-2.573, 9.61, -17.037], [-0.393, 3.105, -17.04], [2.85, 7.791, -17.024], [-8.016, 4.177, -16.993], [-4.737, 8.878, -16.965], [0.129, 8.697, -15.818], [-6.38, 6.525, -15.789], [0.138, 1.476, -15.763], [-3.119, 3.993, -15.759], [-2.028, 7.98, -15.755], [-0.952, 4.729, -15.756], [2.271, 9.409, -15.75], [-5.313, 3.285, -15.751], [-4.192, 7.25, -15.744], [1.242, 5.428, -15.728], [-3.087, 11.251, -15.693], [-5.328, 10.492, -15.676], [-0.395, 6.711, -15.145], [-6.896, 4.566, -15.134], [-3.689, 2.008, -15.133], [-2.601, 5.958, -15.131], [-1.468, 2.774, -15.127], [-1.444, 9.964, -15.091], [-4.729, 5.224, -15.087], [1.695, 7.438, -15.085], [0.648, 3.468, -15.063], [-5.818, 8.486, -15.049], [-3.658, 9.201, -14.978], [3.936, 8.226, -14.92], [-4.384, 6.81, -13.24], [0.009, 1.8, -13.237], [-4.296, 10.822, -13.175], [-0.06, 10.121, -12.87], [0.105, 7.241, -12.86], [-6.52, 6.499, -11.615], [-2.208, 6.656, -11.569], [-2.126, 2.041, -11.537], [2.264, 6.528, -11.486], [-2.213, 10.829, -11.476], [-2.169, 4.351, -10.152], [2.131, 4.323, -10.028], [-6.468, 4.357, -10.012], [2.262, 8.646, -9.872], [-2.249, 8.702, -9.878], [-0.046, 4.349, -8.5], [-4.286, 4.334, -8.495], [0.003, 8.672, -8.428], [-4.419, 8.658, -8.396], [-8.589, 4.352, -8.381], [0.008, 10.856, -6.92], [-4.339, 6.476, -6.909], [-4.336, 10.838, -6.89], [0.005, 2.205, -6.91], [-0.007, 6.492, -6.917], [2.168, 6.504, -5.366], [-2.168, 2.168, -5.366], [-2.168, 6.504, -5.366], [-2.168, 10.84, -5.366], [-6.504, 6.504, -5.366], [2.168, 8.672, -3.833], [-2.168, 4.336, -3.833], [-2.168, 8.672, -3.833], [-6.504, 4.336, -3.833], [-6.504, 8.672, -3.833], [-4.336, 8.672, -2.3], [0.0, 0.0, -2.3], [0.0, 4.336, -2.3], [0.0, 8.672, -2.3], [-4.336, 4.336, -2.3], [-4.336, 10.84, -0.766], [0.0, 2.168, -0.766], [0.0, 6.504, -0.766], [0.0, 10.84, -0.766], [-4.336, 6.504, -0.766], [-2.168, 6.504, 0.766], [-2.168, 10.84, 0.766], [-6.504, 6.504, 0.766], [2.168, 6.504, 0.766], [-2.168, 2.168, 0.766], [-2.168, 8.672, 2.3], [-6.504, 4.336, 2.3], [-6.504, 8.672, 2.3], [2.168, 8.672, 2.3], [-2.168, 4.336, 2.3], [0.0, 4.336, 3.833], [0.0, 8.672, 3.833], [-4.336, 4.336, 3.833], [-4.336, 8.672, 3.833], [0.0, 0.0, 3.833], [0.0, 6.504, 5.366], [0.0, 10.84, 5.366], [-4.336, 6.504, 5.366], [-4.336, 10.84, 5.366], [0.0, 2.168, 5.366], [-6.504, 6.503, 6.925], [2.169, 6.478, 6.918], [-2.176, 2.156, 6.883], [-2.161, 6.512, 6.884], [-2.17, 10.866, 6.918], [-2.169, 4.333, 8.377], [-2.082, 8.672, 8.421], [2.074, 8.67, 8.423], [-6.514, 4.349, 8.499], [-6.496, 8.657, 8.498], [-0.12, 0.104, 9.919], [-4.221, 8.56, 9.924], [-4.277, 4.319, 9.981], [-0.06, 4.342, 9.978], [-0.007, 8.67, 10.123], [-4.348, 10.838, 11.283], [-0.254, 2.255, 11.555], [-4.057, 6.405, 11.552], [-4.081, 2.197, 11.63], [-0.264, 6.466, 11.626], [-6.491, 6.498, 12.553], [2.155, 5.793, 12.659], [-2.174, 11.507, 12.66], [-2.772, 2.317, 13.942], [-1.589, 6.327, 13.943], [-0.552, 3.041, 13.988], [-3.806, 5.605, 13.991], [0.57, 7.039, 14.069], [-0.59, 10.276, 14.077], [1.656, 3.865, 14.154], [-6.012, 4.781, 14.156], [-4.94, 8.852, 14.199], [-8.089, 4.126, 14.195], [-2.714, 9.573, 14.21], [2.696, 7.744, 14.204], [-2.178, 4.322, 14.692], [-3.258, 7.591, 14.746], [-1.099, 1.052, 14.743], [-1.093, 8.307, 14.775], [1.073, 9.008, 14.774], [-0.053, 5.02, 14.778], [-4.304, 3.626, 14.779], [-7.583, 6.119, 14.785], [-5.446, 6.862, 14.789], [-4.348, 10.824, 14.846], [2.148, 5.791, 14.925], [-2.168, 11.526, 14.925], [-2.712, 5.95, 16.0], [-1.651, 2.69, 15.999], [-3.822, 1.972, 16.032], [-0.54, 6.67, 16.032], [0.526, 3.412, 16.056], [-4.889, 5.228, 16.06], [-3.804, 9.208, 16.123], [3.778, 8.105, 16.12], [-5.982, 8.47, 16.132], [-7.052, 4.509, 16.131], [-1.629, 9.904, 16.164], [1.604, 7.409, 16.164], [-1.11, 4.676, 16.71], [-3.248, 3.968, 16.709], [2.159, 9.39, 16.724], [-2.182, 7.925, 16.727], [-0.034, 1.428, 16.725], [-4.326, 7.215, 16.726], [-6.517, 6.491, 16.744], [-0.012, 8.657, 16.747], [1.037, 5.394, 16.755], [-5.396, 3.249, 16.757], [-3.257, 11.181, 16.772], [-5.438, 10.47, 16.773], [-0.557, 3.054, 18.045], [-3.805, 5.587, 18.048], [-2.72, 2.339, 18.044], [2.702, 7.764, 18.098], [-5.976, 4.864, 18.072], [-0.547, 10.283, 18.068], [0.519, 7.029, 18.069], [1.61, 3.778, 18.074], [-8.146, 4.144, 18.084], [-2.728, 9.55, 18.099], [-1.643, 6.303, 18.045], [-4.89, 8.833, 18.084], [-2.179, 4.322, 18.682], [-5.43, 6.85, 18.699], [-4.339, 3.602, 18.703], [1.071, 9.02, 18.696], [-7.603, 6.129, 18.701], [-2.172, 11.548, 18.709], [-1.095, 8.294, 18.704], [-0.023, 5.04, 18.706], [-1.095, 1.077, 18.705], [-4.348, 10.825, 18.716], [-3.264, 7.566, 18.705], [2.148, 5.768, 18.707], [-1.641, 2.7, 20.011], [-4.894, 5.224, 20.016], [-3.809, 1.97, 20.016], [1.607, 7.394, 20.03], [-7.061, 4.503, 20.025], [-1.64, 9.918, 20.028], [-0.558, 6.667, 20.02], [0.526, 3.416, 20.017], [3.78, 8.116, 20.026], [-3.808, 9.195, 20.028], [-2.723, 5.942, 20.014], [-5.978, 8.475, 20.023], [-3.267, 3.958, 20.65], [-6.518, 6.489, 20.663], [-5.429, 3.237, 20.672], [-0.018, 8.654, 20.671], [-0.015, 1.434, 20.67], [-3.262, 11.186, 20.666], [-2.178, 7.93, 20.664], [-1.095, 4.684, 20.67], [2.157, 9.384, 20.652], [-5.436, 10.465, 20.667], [-4.348, 7.208, 20.667], [1.065, 5.406, 20.666], [-2.727, 2.335, 21.974], [-5.98, 4.863, 21.981], [-0.561, 10.278, 21.983], [0.523, 7.027, 21.99], [-8.144, 4.139, 21.981], [-2.725, 9.554, 21.984], [-1.644, 6.308, 21.99], [-0.556, 3.059, 21.982], [2.691, 7.758, 21.979], [-4.895, 8.835, 21.976], [-3.806, 5.578, 21.979], [1.606, 3.781, 21.982], [-4.352, 3.596, 22.619], [-7.605, 6.13, 22.613], [-2.18, 11.544, 22.616], [-1.091, 8.291, 22.652], [-1.1, 1.073, 22.621], [-4.355, 10.826, 22.61], [-3.267, 7.564, 22.613], [-2.179, 4.32, 22.606], [1.066, 9.019, 22.59], [2.152, 5.771, 22.612], [-5.43, 6.848, 22.613], [-0.026, 5.047, 22.646]]}, "structure_relaxed_in_r2scan": {"lattice_angstrom": [[4.336, 8.672, 0.0], [-8.672, 4.336, 0.0], [-5.041, 0.137, 41.642]], "species": ["Be", "Be", "Be", "Be", "Be", "Be", "Be", "Be", "Be", "Be", "Be", "Be", "Be", "Be", "Be", "Be", "Be", "Be", "Be", "Be", "Be", "Be", "Be", "Be", "Be", "Be", "Be", "Be", "Be", "Be", "Be", "Be", "Be", "Be", "Be", "Be", "Be", "Be", "Be", "Be", "Be", "Be", "Be", "Be", "Be", "Be", "Be", "Be", "Sb", "Sb", "Sb", "Sb", "Sb", "Ga", "Ga", "Ga", "Ga", "Ga", "Sb", "Sb", "Sb", "Sb", "Sb", "Ga", "Ga", "Ga", "Ga", "Ga", "Sb", "Sb", "Sb", "Sb", "Sb", "Ga", "Ga", "Ga", "Ga", "Ga", "Sb", "Sb", "Sb", "Sb", "Sb", "Ga", "Ga", "Ga", "Ga", "Ga", "Sb", "Sb", "Sb", "Sb", "Sb", "Ga", "Ga", "Ga", "Ga", "Ga", "Sb", "Sb", "Sb", "Sb", "Sb", "Ga", "Ga", "Ga", "Ga", "Ga", "Sb", "Sb", "Sb", "Sb", "Sb", "Ga", "Ga", "Ga", "Ga", "Ga", "Sb", "Sb", "Sb", "Sb", "Sb", "Ga", "Ga", "Ga", "Ga", "Ga", "Sb", "Sb", "Sb", "Sb", "Sb", "Ga", "Ga", "Ga", "Be", "Be", "Be", "Be", "Be", "Be", "Be", "Be", "Be", "Be", "Be", "Be", "Be", "Be", "Be", "Be", "Be", "Be", "Be", "Be", "Be", "Be", "Be", "Be", "Be", "Be", "Be", "Be", "Be", "Be", "Be", "Be", "Be", "Be", "Be", "Be", "Be", "Be", "Be", "Be", "Be", "Be", "Be", "Be", "Be", "Be", "Be", "Be", "Be", "Be", "Be", "Be", "Be", "Be", "Be", "Be", "Be", "Be", "Be", "Be", "Be", "Be", "Be", "Be", "Be", "Be", "Be", "Be", "Be", "Be", "Be", "Be", "Be", "Be", "Be", "Be", "Be", "Be", "Be", "Be", "Be", "Be", "Be", "Be", "Be", "Be", "Be", "Be", "Be", "Be", "Be", "Be", "Be", "Be", "Be", "Be", "Be", "Be", "Be", "Be", "Be", "Be", "Be", "Be", "Be", "Be", "Be", "Be", "Be", "Be", "Be", "Be", "Be", "Be", "Be", "Be", "Be", "Be", "Be", "Be"], "cartesian_positions_angstrom": [[1.232, 9.05, -17.702], [-0.943, 8.345, -17.704], [-4.187, 3.638, -17.704], [-2.029, 11.599, -17.685], [0.148, 5.088, -17.696], [-7.429, 6.167, -17.685], [-3.099, 7.615, -17.674], [2.315, 5.809, -17.676], [-2.024, 4.365, -17.676], [-0.952, 1.117, -17.664], [-5.285, 6.894, -17.67], [-4.193, 10.864, -17.606], [-5.806, 4.905, -17.068], [1.767, 3.822, -17.053], [-1.471, 6.356, -17.061], [-2.575, 2.372, -17.057], [-3.659, 5.614, -17.046], [-0.397, 10.332, -17.044], [0.684, 7.065, -17.048], [-2.565, 9.607, -17.028], [-0.384, 3.118, -17.036], [2.863, 7.803, -17.017], [-8.0, 4.18, -16.993], [-4.736, 8.875, -16.976], [0.142, 8.697, -15.841], [-6.368, 6.529, -15.788], [0.17, 1.488, -15.752], [-3.12, 3.987, -15.777], [-2.002, 7.982, -15.77], [-0.928, 4.744, -15.773], [2.266, 9.412, -15.763], [-5.285, 3.28, -15.754], [-4.182, 7.245, -15.738], [1.235, 5.436, -15.726], [-3.052, 11.249, -15.704], [-5.333, 10.497, -15.695], [-0.392, 6.727, -15.129], [-6.87, 4.555, -15.124], [-3.669, 1.996, -15.116], [-2.57, 5.949, -15.152], [-1.477, 2.797, -15.144], [-1.434, 9.952, -15.109], [-4.715, 5.218, -15.11], [1.71, 7.453, -15.122], [0.658, 3.475, -15.079], [-5.816, 8.511, -15.035], [-3.63, 9.198, -15.027], [3.934, 8.23, -14.949], [-4.426, 6.792, -13.239], [-0.022, 1.824, -13.238], [-4.311, 10.804, -13.222], [-0.063, 10.099, -12.825], [0.025, 7.213, -12.798], [-6.542, 6.487, -11.605], [-2.26, 6.657, -11.526], [-2.138, 2.033, -11.517], [2.231, 6.506, -11.495], [-2.22, 10.836, -11.469], [-2.182, 4.346, -10.136], [2.119, 4.308, -10.014], [-6.482, 4.358, -9.991], [2.26, 8.627, -9.873], [-2.276, 8.714, -9.864], [-0.058, 4.345, -8.498], [-4.293, 4.331, -8.489], [-0.003, 8.667, -8.436], [-4.434, 8.659, -8.381], [-8.601, 4.344, -8.371], [0.008, 10.85, -6.918], [-4.342, 6.475, -6.9], [-4.34, 10.836, -6.876], [0.002, 2.201, -6.903], [-0.011, 6.49, -6.916], [2.168, 6.504, -5.366], [-2.168, 2.168, -5.366], [-2.168, 6.504, -5.366], [-2.168, 10.84, -5.366], [-6.504, 6.504, -5.366], [2.168, 8.672, -3.833], [-2.168, 4.336, -3.833], [-2.168, 8.672, -3.833], [-6.504, 4.336, -3.833], [-6.504, 8.672, -3.833], [-4.336, 8.672, -2.3], [0.0, 0.0, -2.3], [0.0, 4.336, -2.3], [0.0, 8.672, -2.3], [-4.336, 4.336, -2.3], [-4.336, 10.84, -0.766], [0.0, 2.168, -0.766], [0.0, 6.504, -0.766], [0.0, 10.84, -0.766], [-4.336, 6.504, -0.766], [-2.168, 6.504, 0.766], [-2.168, 10.84, 0.766], [-6.504, 6.504, 0.766], [2.168, 6.504, 0.766], [-2.168, 2.168, 0.766], [-2.168, 8.672, 2.3], [-6.504, 4.336, 2.3], [-6.504, 8.672, 2.3], [2.168, 8.672, 2.3], [-2.168, 4.336, 2.3], [0.0, 4.336, 3.833], [0.0, 8.672, 3.833], [-4.336, 4.336, 3.833], [-4.336, 8.672, 3.833], [0.0, 0.0, 3.833], [0.0, 6.504, 5.366], [0.0, 10.84, 5.366], [-4.336, 6.504, 5.366], [-4.336, 10.84, 5.366], [0.0, 2.168, 5.366], [-6.504, 6.5, 6.916], [2.173, 6.483, 6.916], [-2.174, 2.164, 6.881], [-2.161, 6.501, 6.881], [-2.172, 10.854, 6.917], [-2.167, 4.33, 8.384], [-2.065, 8.656, 8.409], [2.072, 8.678, 8.41], [-6.512, 4.346, 8.48], [-6.493, 8.653, 8.478], [-0.115, 0.096, 9.9], [-4.216, 8.562, 9.895], [-4.293, 4.313, 9.974], [-0.04, 4.339, 9.97], [0.004, 8.664, 10.124], [-4.336, 10.827, 11.252], [-0.254, 2.254, 11.539], [-4.07, 6.401, 11.536], [-4.114, 2.181, 11.645], [-0.226, 6.471, 11.638], [-6.497, 6.503, 12.52], [2.212, 5.771, 12.662], [-2.218, 11.568, 12.665], [-2.782, 2.317, 13.966], [-1.582, 6.328, 13.965], [-0.553, 3.036, 13.989], [-3.81, 5.61, 13.992], [0.562, 7.046, 14.098], [-0.589, 10.273, 14.102], [1.663, 3.871, 14.158], [-6.024, 4.775, 14.159], [-4.924, 8.835, 14.222], [-8.118, 4.144, 14.224], [-2.721, 9.553, 14.211], [2.697, 7.764, 14.217], [-2.177, 4.323, 14.681], [-3.262, 7.585, 14.766], [-1.101, 1.059, 14.77], [-1.097, 8.304, 14.791], [1.067, 9.011, 14.793], [-0.047, 5.021, 14.786], [-4.321, 3.626, 14.791], [-7.595, 6.122, 14.797], [-5.441, 6.858, 14.794], [-4.351, 10.828, 14.832], [2.159, 5.798, 14.916], [-2.189, 11.516, 14.918], [-2.719, 5.945, 15.985], [-1.647, 2.698, 15.985], [-3.816, 1.976, 16.018], [-0.55, 6.669, 16.021], [0.525, 3.414, 16.053], [-4.898, 5.229, 16.057], [-3.804, 9.203, 16.126], [3.773, 8.114, 16.131], [-5.982, 8.468, 16.128], [-7.059, 4.512, 16.131], [-1.632, 9.9, 16.156], [1.605, 7.414, 16.15], [-1.111, 4.677, 16.689], [-3.258, 3.966, 16.689], [2.152, 9.393, 16.707], [-2.183, 7.92, 16.709], [-0.031, 1.435, 16.718], [-4.337, 7.208, 16.718], [-6.52, 6.49, 16.736], [-0.014, 8.658, 16.734], [1.034, 5.397, 16.738], [-5.396, 3.247, 16.731], [-3.268, 11.178, 16.746], [-5.435, 10.474, 16.743], [-0.558, 3.057, 18.038], [-3.811, 5.586, 18.039], [-2.724, 2.339, 18.032], [2.696, 7.76, 18.081], [-5.98, 4.865, 18.064], [-0.551, 10.284, 18.063], [0.517, 7.031, 18.063], [1.611, 3.779, 18.068], [-8.146, 4.144, 18.076], [-2.726, 9.552, 18.085], [-1.642, 6.304, 18.033], [-4.9, 8.833, 18.072], [-2.183, 4.321, 18.677], [-5.433, 6.847, 18.7], [-4.346, 3.602, 18.696], [1.067, 9.021, 18.696], [-7.61, 6.131, 18.706], [-2.176, 11.547, 18.694], [-1.099, 8.293, 18.696], [-0.023, 5.042, 18.701], [-1.102, 1.076, 18.689], [-4.352, 10.824, 18.708], [-3.268, 7.565, 18.692], [2.139, 5.769, 18.694], [-1.64, 2.7, 20.004], [-4.898, 5.222, 20.014], [-3.813, 1.972, 20.012], [1.609, 7.394, 20.023], [-7.061, 4.502, 20.016], [-1.641, 9.918, 20.018], [-0.562, 6.667, 20.012], [0.52, 3.418, 20.018], [3.777, 8.117, 20.015], [-3.809, 9.195, 20.025], [-2.722, 5.944, 20.01], [-5.979, 8.478, 20.012], [-3.268, 3.96, 20.651], [-6.523, 6.49, 20.663], [-5.432, 3.233, 20.677], [-0.015, 8.657, 20.675], [-0.016, 1.435, 20.672], [-3.269, 11.186, 20.662], [-2.182, 7.928, 20.675], [-1.104, 4.68, 20.676], [2.149, 9.384, 20.656], [-5.435, 10.466, 20.666], [-4.354, 7.205, 20.664], [1.063, 5.411, 20.682], [-2.728, 2.335, 21.978], [-5.98, 4.865, 21.984], [-0.566, 10.279, 21.992], [0.521, 7.031, 22.002], [-8.15, 4.136, 21.986], [-2.726, 9.558, 21.991], [-1.641, 6.308, 21.993], [-0.555, 3.06, 21.989], [2.692, 7.758, 21.981], [-4.899, 8.834, 21.976], [-3.812, 5.578, 21.987], [1.608, 3.78, 21.997], [-4.357, 3.596, 22.62], [-7.61, 6.129, 22.624], [-2.183, 11.546, 22.63], [-1.104, 8.289, 22.669], [-1.105, 1.071, 22.625], [-4.36, 10.824, 22.616], [-3.27, 7.565, 22.606], [-2.182, 4.317, 22.636], [1.068, 9.024, 22.611], [2.149, 5.771, 22.615], [-5.431, 6.847, 22.62], [-0.018, 5.05, 22.659]]}}], "notes_on_the_results": {"notes": ["the search could add or remove atoms at the chemical potentials given, as if from a reservoir, and the interface energy includes what that gained; had the two crystals been their only source, with pure elements left over, the same cells would give 1.62 J/m², or less if those elements reacted in turn", "the calculated gap is 0.2 to 0.4 eV narrower than the measured one"]}, "run_times": ["structure search with the learned potential PET-MAD, 5 runs (155 to 256 atoms): 1,238 to 2,060 s each on 16 vCPUs (AMD EPYC).", "r²SCAN relaxation in our DFT code, 3 runs (196 to 256 atoms): 158 to 267 s each on 16 vCPUs (AMD EPYC).", "r²SCAN single point in our DFT code (243 atoms): 1,743 s on 16 vCPUs (Intel Xeon).", "r²SCAN single point in our DFT code (196 atoms): 123 s on 16 vCPUs (Intel Xeon).", "r²SCAN single point in our DFT code (256 atoms): 450 s on 60 vCPUs (Intel Xeon)."]}